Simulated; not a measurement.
{"material": "amorphous SiO₂/largely crystalline HfO₂ with an oxide layer of 75% Ga and 25% Ti", "family": "dipole layers between amorphous silica and largely crystalline hafnia", "design": {"dopant": "Ga", "codopant": "Ti", "share": 25}, "added_cations_1e14_per_cm2": {"Ga": 5.44, "Ti": 1.81}, "method": "Learned potentials made this structure. NEP89 quenched the two films, and PET-MAD relaxed them, and then, with every mass set to 25 u, melted the middle of the stack at 5000 K, held it at 3200 K for 4.5 ps, cooled it to 1400 K in 9 ps and then to 100 K, and relaxed it. r²SCAN at 500 eV (PAW, Γ point, dipole correction) then relaxed it for up to 12 steps, towards 0.12 eV/Å. Atoms tagged 0 stayed where the potentials put them, and those tagged 2 moved as one body. The undoped stacks' and crystalline oxides' values were calculated beforehand in the DFT code, with the same PAW files. A threshold shift is the vacuum step of a blank, which is the same stack with a layer of HfO₂, less this stack's.", "check_against_measurements": "This method missed its check: for six elements, differences between mean shifts were 0.32 V off, where 0.25 was allowed and predicting no change gives 0.44. That supports a large change's direction, and not its size. The other quantities are unchecked. No measured shift was compared for Ga. Measured with Ti alone, in other stacks: about +0.25 V for 1 nm of its oxide (Maeng et al., Applied Physics Letters 96, 082905, 2010).", "limits": "There is no silicon channel, gate metal or fixed charge, and the layer was put at the interface by hand. The potentials have no explicit long-range electrostatics. PET-MAD's energies favour large dipoles more than r²SCAN's do, so it probably exaggerates differences between layers. The slab's free faces can set its gap. The melt's height is fixed by an assumed volume for each oxide, which the added thickness mostly repeats.", "note": "This is one small glass. Its step scatters from glass to glass by 0.6 to 1.2 V, depending on the layer, so only the mean of many is a prediction. A state's shares are as the DFT code divides it among the atoms, and another division would give other shares.", "zero_of_the_shifts": "The blank only adds HfO₂ to HfO₂, which should shift nothing, yet its vacuum step lies 0.26 ± 0.05 V from that of the stack with no layer, for an unknown cause. So the zero of these shifts is unsure by about that much, and those from the blank were mostly more negative than the measured ones.", "threshold_shift_of_all_cells_V": {"mean": 0.077, "standard_error": 0.066, "cells": 128, "mean_from_the_stack_with_no_layer": 0.342}, "r2SCAN": {"vacuum_step_hafnia_less_silica_eV": -1.486, "slab_gap_eV": 3.54, "highest_filled_state_shares": {"Si": 0.0, "O": 0.95, "Hf": 0.04, "Ti": 0.0, "Ga": 0.01}, "lowest_empty_state_shares": {"Si": 0.01, "O": 0.22, "Hf": 0.04, "Ti": 0.71, "Ga": 0.03}, "threshold_shift_V": 0.082, "largest_force_left_eV_per_angstrom": 0.1, "dopants": {"Ga": {"effective_coordination_number": 3.89, "oxygen_bond_angstrom": 1.849, "share_of_its_oxygens_on_Si": 0.26, "share_of_its_oxygens_on_Hf": 0.78}, "Ti": {"effective_coordination_number": 3.98, "oxygen_bond_angstrom": 1.835, "share_of_its_oxygens_on_Si": 0.38, "share_of_its_oxygens_on_Hf": 0.5}}, "Si_O_Si_bridges": 42, "oxygens_on_one_Si": 12, "O_O_bonds": 0}, "structure_from_the_learned_potentials": {"cell_angstrom": [10.5, 10.5, 29.0], "elements": "Si O Si O O Si Si O Si O O O O Si O Si O O O O Si O Si O O Si Si Si O O O O Si O O Si O O O Si O O O Si O Si O O O O O O O Si Si O O O O O O O Si Si Si O Si O O Si O O O Hf O O O Hf Hf O Hf O O O O O O O O O O Hf O O O Hf O O O Hf O O O O O Hf O O O Hf O Hf O Hf Hf O Hf O O O O O Hf Hf O Hf Hf O O O Hf O Hf Hf O O Hf O O O Hf O Hf Hf O O O Ti Ti Ga O O Ga O O O O O O Ga Ga Ga O O Ga", "tags": "000011000110111111111010000111101010110101001101010011001110000000001100122111212212122122211111112122112221221221221211122211112212211221222111111111111111111111111", "positions_angstrom": [[4.75, 7.036, 8.841], [2.42, 5.132, 6.095], [0.911, 1.338, 6.36], [9.968, 1.146, 5.591], [7.027, 0.765, 9.857], [7.509, 5.812, 9.495], [4.015, 5.354, 6.473], [6.361, 6.863, 9.051], [9.177, 10.267, 6.024], [10.383, 8.267, 10.184], [3.054, 2.208, 11.618], [8.077, 5.046, 8.194], [3.961, 10.499, 15.161], [4.095, 1.0, 11.211], [6.922, 4.972, 10.714], [9.641, 7.259, 11.209], [3.054, 4.613, 10.495], [0.224, 6.366, 12.092], [3.522, 9.978, 11.485], [4.253, 7.485, 10.327], [1.68, 4.683, 9.646], [4.184, 5.686, 8.082], [3.1, 8.494, 10.915], [8.884, 2.545, 8.306], [4.571, 6.675, 5.685], [6.017, 2.934, 6.448], [1.333, 4.062, 6.689], [6.716, 3.665, 11.601], [2.449, 7.874, 12.249], [7.876, 7.716, 15.599], [5.233, 3.27, 11.123], [9.097, 10.41, 7.664], [8.252, 3.749, 13.911], [2.568, 8.235, 5.704], [3.899, 4.543, 13.022], [8.727, 3.839, 7.333], [8.664, 7.917, 12.298], [7.902, 2.615, 11.286], [7.56, 3.459, 6.244], [0.208, 4.722, 12.263], [10.188, 4.301, 6.696], [6.785, 3.863, 13.21], [1.618, 2.688, 5.854], [0.97, 7.788, 9.057], [1.289, 6.208, 9.228], [8.176, 1.084, 10.917], [4.386, 8.223, 7.781], [8.126, 0.102, 12.188], [6.209, 0.022, 7.7], [9.597, 0.871, 10.135], [0.701, 8.116, 7.522], [10.209, 9.089, 5.504], [0.568, 4.159, 10.759], [3.76, 3.719, 11.657], [6.171, 10.5, 6.07], [0.667, 1.459, 7.96], [8.845, 6.395, 10.14], [5.36, 7.976, 16.563], [4.501, 1.0, 9.643], [5.818, 1.536, 5.609], [7.659, 10.104, 5.494], [1.819, 3.884, 8.21], [4.148, 8.184, 6.158], [5.887, 1.155, 8.81], [1.2, 8.951, 6.218], [4.926, 4.071, 6.056], [9.696, 1.158, 8.55], [5.078, 9.391, 5.569], [9.238, 4.353, 12.764], [6.556, 6.908, 16.081], [1.77, 10.483, 6.23], [5.759, 2.565, 8.019], [1.886, 5.959, 17.742], [4.331, 2.433, 23.081], [0.331, 9.436, 21.493], [6.463, 0.31, 16.867], [7.113, 1.385, 19.526], [3.489, 9.481, 19.608], [6.997, 7.683, 21.979], [1.707, 7.868, 19.861], [4.334, 5.932, 23.08], [3.188, 0.684, 23.503], [6.199, 9.15, 13.771], [5.63, 7.681, 23.451], [0.067, 6.984, 14.936], [0.333, 5.935, 21.493], [5.581, 9.435, 21.495], [8.423, 2.78, 17.668], [0.378, 4.183, 23.448], [8.107, 2.433, 21.69], [8.109, 5.933, 21.688], [9.143, 4.655, 16.998], [9.689, 7.657, 19.827], [8.665, 9.16, 17.945], [2.29, 2.091, 17.308], [5.681, 5.77, 19.257], [9.207, 9.791, 14.563], [1.775, 0.117, 19.753], [8.437, 4.183, 23.501], [0.559, 6.124, 19.312], [5.578, 2.434, 21.494], [3.189, 7.684, 23.502], [9.544, 0.862, 19.39], [9.69, 6.612, 17.518], [0.328, 2.432, 21.49], [9.583, 2.432, 23.078], [3.187, 4.184, 23.506], [4.409, 5.526, 17.625], [5.629, 4.182, 23.45], [9.585, 9.432, 23.081], [4.537, 3.627, 19.09], [9.582, 5.932, 23.078], [0.381, 0.684, 23.45], [3.401, 7.208, 17.339], [1.746, 4.183, 21.977], [2.859, 9.434, 21.691], [0.046, 9.503, 19.406], [5.581, 5.932, 21.493], [6.88, 7.339, 19.826], [4.502, 0.572, 19.453], [1.807, 4.387, 19.745], [8.439, 0.685, 23.505], [4.333, 9.433, 23.08], [6.996, 0.683, 21.98], [3.356, 9.474, 17.475], [8.166, 0.654, 17.74], [1.688, 7.634, 14.08], [1.159, 1.542, 14.832], [2.856, 2.434, 21.692], [2.86, 5.932, 21.691], [2.853, 3.978, 18.031], [5.629, 0.685, 23.452], [1.746, 0.682, 21.976], [9.845, 8.393, 16.092], [3.124, 6.818, 15.18], [8.108, 9.434, 21.697], [1.748, 7.683, 21.977], [1.312, 9.279, 15.085], [8.439, 7.68, 23.505], [0.38, 7.684, 23.449], [6.995, 4.183, 21.977], [7.064, 4.181, 19.889], [1.742, 0.276, 16.552], [8.815, 2.813, 19.664], [5.831, 5.869, 15.096], [5.265, 1.034, 12.349], [7.063, 6.141, 17.546], [7.943, 9.216, 13.319], [1.546, 3.383, 15.093], [9.831, 1.046, 14.838], [4.285, 7.557, 19.166], [8.649, 2.22, 14.248], [4.919, 10.398, 13.653], [9.999, 0.625, 16.634], [9.707, 4.523, 19.088], [1.194, 4.236, 13.477], [3.145, 4.057, 15.718], [0.788, 9.122, 17.543], [2.208, 8.703, 9.577], [4.184, 5.262, 14.669], [5.391, 2.125, 19.611], [8.263, 7.445, 18.642], [8.281, 4.616, 15.259], [0.358, 3.976, 16.28], [5.022, 9.82, 16.525]]}, "structure_after_r2SCAN": {"cell_angstrom": [10.5, 10.5, 29.0], "elements": "Si O Si O O Si Si O Si O O O O Si O Si O O O O Si O Si O O Si Si Si O O O O Si O O Si O O O Si O O O Si O Si O O O O O O O Si Si O O O O O O O Si Si Si O Si O O Si O O O Hf O O O Hf Hf O Hf O O O O O O O O O O Hf O O O Hf O O O Hf O O O O O Hf O O O Hf O Hf O Hf Hf O Hf O O O O O Hf Hf O Hf Hf O O O Hf O Hf Hf O O Hf O O O Hf O Hf Hf O O O Ti Ti Ga O O Ga O O O O O O Ga Ga Ga O O Ga", "tags": "000011000110111111111010000111101010110101001101010011001110000000001100122111212212122122211111112122112221221221221211122211112212211221222111111111111111111111111", "positions_angstrom": [[4.75, 7.036, 8.841], [2.42, 5.132, 6.095], [0.911, 1.338, 6.36], [9.968, 1.146, 5.591], [6.987, 0.712, 9.866], [7.509, 5.812, 9.485], [4.015, 5.354, 6.473], [6.361, 6.863, 9.051], [9.177, 10.267, 6.024], [10.392, 8.28, 10.186], [3.037, 2.219, 11.506], [8.077, 5.046, 8.194], [3.898, 10.422, 14.994], [4.097, 1.024, 11.142], [6.942, 4.969, 10.716], [9.607, 7.266, 11.169], [3.065, 4.641, 10.432], [0.217, 6.379, 12.042], [3.564, 9.967, 11.525], [4.28, 7.514, 10.312], [1.684, 4.699, 9.61], [4.184, 5.686, 8.082], [3.112, 8.506, 10.854], [8.884, 2.545, 8.306], [4.571, 6.675, 5.685], [6.017, 2.934, 6.448], [1.333, 4.062, 6.689], [6.726, 3.6, 11.505], [2.452, 7.805, 12.112], [7.935, 7.71, 15.238], [5.251, 3.222, 10.958], [9.097, 10.41, 7.664], [8.293, 3.622, 13.769], [2.568, 8.235, 5.704], [3.978, 4.507, 12.88], [8.727, 3.839, 7.333], [8.548, 7.849, 12.215], [7.928, 2.576, 11.168], [7.56, 3.459, 6.244], [0.2, 4.724, 12.166], [10.188, 4.301, 6.696], [6.801, 3.687, 13.117], [1.618, 2.688, 5.854], [0.97, 7.788, 9.057], [1.318, 6.227, 9.21], [8.16, 1.01, 10.906], [4.386, 8.223, 7.781], [8.042, 0.018, 12.162], [6.209, 0.022, 7.7], [9.588, 0.824, 10.127], [0.701, 8.116, 7.522], [10.209, 9.089, 5.504], [0.546, 4.167, 10.669], [3.793, 3.703, 11.526], [6.171, 10.5, 6.07], [0.667, 1.459, 7.96], [8.874, 6.386, 10.074], [5.458, 7.857, 16.312], [4.465, 0.946, 9.577], [5.818, 1.536, 5.609], [7.659, 10.104, 5.494], [1.819, 3.884, 8.21], [4.148, 8.184, 6.158], [5.887, 1.155, 8.81], [1.2, 8.951, 6.218], [4.926, 4.071, 6.056], [9.696, 1.158, 8.55], [5.078, 9.391, 5.569], [9.239, 4.345, 12.657], [6.67, 6.843, 15.789], [1.77, 10.483, 6.23], [5.759, 2.565, 8.019], [2.022, 5.753, 17.451], [4.538, 2.264, 22.756], [0.538, 9.268, 21.168], [6.622, 0.179, 16.529], [7.344, 1.191, 19.228], [3.771, 9.358, 19.334], [7.204, 7.514, 21.653], [1.936, 7.683, 19.518], [4.541, 5.763, 22.755], [3.395, 0.515, 23.178], [6.077, 9.12, 13.735], [5.837, 7.512, 23.126], [0.078, 6.795, 14.777], [0.54, 5.766, 21.167], [5.789, 9.267, 21.169], [8.648, 2.592, 17.393], [0.585, 4.014, 23.122], [8.314, 2.264, 21.364], [8.317, 5.764, 21.362], [9.303, 4.495, 16.759], [9.896, 7.536, 19.541], [8.841, 9.008, 17.63], [2.443, 1.924, 17.005], [5.853, 5.639, 18.93], [9.283, 9.706, 14.344], [2.01, -0.045, 19.47], [8.645, 4.014, 23.175], [0.724, 5.962, 19.014], [5.786, 2.265, 21.169], [3.397, 7.515, 23.177], [9.772, 0.681, 19.066], [9.826, 6.444, 17.28], [0.535, 2.263, 21.165], [9.79, 2.263, 22.752], [3.394, 4.015, 23.18], [4.545, 5.411, 17.327], [5.836, 4.013, 23.125], [9.793, 9.263, 22.756], [4.744, 3.478, 18.752], [9.789, 5.763, 22.753], [0.588, 0.515, 23.125], [3.491, 7.09, 17.138], [1.953, 4.014, 21.652], [3.067, 9.265, 21.365], [0.284, 9.354, 19.089], [5.789, 5.764, 21.168], [7.084, 7.188, 19.537], [4.75, 0.455, 19.133], [2.001, 4.208, 19.455], [8.647, 0.516, 23.18], [4.54, 9.264, 22.754], [7.203, 0.514, 21.654], [3.538, 9.328, 17.236], [8.328, 0.499, 17.425], [1.703, 7.364, 13.883], [1.327, 1.418, 14.51], [3.064, 2.265, 21.367], [3.067, 5.763, 21.366], [3.027, 3.804, 17.738], [5.837, 0.516, 23.127], [1.953, 0.514, 21.65], [9.985, 8.334, 15.829], [3.205, 6.697, 15.008], [8.315, 9.265, 21.372], [1.955, 7.514, 21.651], [1.358, 9.076, 14.766], [8.646, 7.512, 23.179], [0.587, 7.516, 23.124], [7.202, 4.014, 21.651], [7.25, 3.997, 19.56], [1.991, 0.113, 16.211], [9.076, 2.605, 19.374], [5.959, 5.824, 14.779], [5.24, 1.075, 12.294], [7.194, 6.081, 17.231], [7.859, 9.108, 13.313], [1.688, 3.248, 14.821], [10.006, 0.92, 14.567], [4.51, 7.403, 18.913], [8.827, 2.129, 14.032], [4.742, 10.267, 13.392], [10.194, 0.441, 16.344], [9.911, 4.341, 18.825], [1.272, 4.263, 13.302], [3.276, 3.912, 15.488], [1.008, 8.932, 17.237], [2.212, 8.744, 9.536], [4.308, 5.184, 14.529], [5.65, 2.01, 19.276], [8.456, 7.312, 18.364], [8.28, 4.46, 15.127], [0.481, 3.801, 15.991], [5.172, 9.687, 16.2]]}, "run_times": ["melt and quench of 2 cells with the learned potential PET-MAD, 64 runs (165 atoms): 2,139 to 5,651 s each on 4 vCPUs (AMD EPYC, Intel Xeon).", "r²SCAN relaxation, 128 runs (165 atoms): 107 to 778 s each on 16 vCPUs (AMD EPYC, Intel Xeon).", "HSE06 single point, 4 runs (165 atoms): 545 to 797 s each on 16 vCPUs (AMD EPYC)."]}